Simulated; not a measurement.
{"series": "Cu adatoms on monolayer MoS₂, under strain", "what_changes": "the biaxial strain", "about": "These values are gathered from the members' own records, and the series may have further members that aren't given here. A pair of members is compared in the methods that have both. The methods disagree on it if two put it in opposite orders, each by more than any stated margin, and it's otherwise too close to tell if one is within that margin. Signs are counted likewise. A percentage is null where the mean size is within the margin. Agreement between methods doesn't show that they're right.", "quantities": [{"quantity": "barrier for hopping, in the easiest direction, in eV", "methods_and_checks": ["Plane-wave PAW in the DFT code. Sites and paths were searched on a learned potential that was corrected to each member's first method, and were converged in every semilocal one, while any hybrid's values are single points. A barrier for hopping is the highest saddle on the lowest route that was found from the adatom's lowest site to a copy of it, less that site's energy. On flat faces, mostly of metals, r²SCAN+rVV10's barriers have a median error of 26% against 87 measurements, which misses our mark of 20%. Only 9 of them weren't on metals."], "members": [{"member": "no strain", "r²SCAN+rVV10": 0.324, "rev-vdW-DF2": 0.222, "PBEsol": 0.337, "HSE06": 0.236}, {"member": "1.5% of biaxial tension", "r²SCAN+rVV10": 0.363, "rev-vdW-DF2": 0.237, "PBEsol": 0.346, "HSE06": 0.323}, {"member": "3% of biaxial tension", "note": "Its own record lists a doubt.", "r²SCAN+rVV10": 0.445, "rev-vdW-DF2": 0.282, "PBEsol": 0.38, "HSE06": 0.368}], "agreement": {"margin": 0.02, "all methods": {"on_each_member's_sign": {"agree": 3, "disagree": 0}, "on_each_pair's_order": {"agree": 2, "disagree": 0, "too_close_to_tell": 1}}, "rev-vdW-DF2 against r²SCAN+rVV10": {"on_each_member's_sign": {"agree": 3, "disagree": 0}, "on_each_pair's_order": {"agree": 2, "disagree": 0, "too_close_to_tell": 1}, "mean_difference": -0.13, "mean_absolute_difference_as_percent_of_the_mean_size": 34.5, "mean_absolute_difference_in_changes_between_members_as_percent_of_their_mean_size": 50.4}, "PBEsol against r²SCAN+rVV10": {"on_each_member's_sign": {"agree": 3, "disagree": 0}, "on_each_pair's_order": {"agree": 2, "disagree": 0, "too_close_to_tell": 1}, "mean_difference": -0.023, "mean_absolute_difference_as_percent_of_the_mean_size": 8.4, "mean_absolute_difference_in_changes_between_members_as_percent_of_their_mean_size": 64.5}, "HSE06 against r²SCAN+rVV10": {"on_each_member's_sign": {"agree": 3, "disagree": 0}, "on_each_pair's_order": {"agree": 3, "disagree": 0}, "mean_difference": -0.0683, "mean_absolute_difference_as_percent_of_the_mean_size": 18.1, "mean_absolute_difference_in_changes_between_members_as_percent_of_their_mean_size": 39.7}}}, {"quantity": "adsorption energy, in eV", "methods_and_checks": ["Plane-wave PAW in the DFT code. Sites and paths were searched on a learned potential that was corrected to each member's first method, and were converged in every semilocal one, while any hybrid's values are single points. An adsorption energy is from the clean slab and the free atom, and is negative where the atom binds. Against 26 measured adsorption energies of metal atoms, nearly all on metals, r²SCAN+rVV10's median error is 26% (0.53 eV; always guessing the measured median gives 15%), and it binds too strongly in 21. That misses our mark of 10%."], "members": [{"member": "no strain", "r²SCAN+rVV10": -1.78, "rev-vdW-DF2": -1.4, "PBEsol": -1.797, "HSE06+D3(BJ)": -1.463}, {"member": "1.5% of biaxial tension", "r²SCAN+rVV10": -1.871, "rev-vdW-DF2": -1.451, "PBEsol": -1.847, "HSE06+D3(BJ)": -1.625}, {"member": "3% of biaxial tension", "note": "Its own record lists a doubt.", "r²SCAN+rVV10": -2.051, "rev-vdW-DF2": -1.544, "PBEsol": -1.935, "HSE06+D3(BJ)": -1.866}], "agreement": {"margin": 0.02, "all methods": {"on_each_member's_sign": {"agree": 3, "disagree": 0}, "on_each_pair's_order": {"agree": 3, "disagree": 0}}, "rev-vdW-DF2 against r²SCAN+rVV10": {"on_each_member's_sign": {"agree": 3, "disagree": 0}, "on_each_pair's_order": {"agree": 3, "disagree": 0}, "mean_difference": 0.436, "mean_absolute_difference_as_percent_of_the_mean_size": 22.9, "mean_absolute_difference_in_changes_between_members_as_percent_of_their_mean_size": 46.9}, "PBEsol against r²SCAN+rVV10": {"on_each_member's_sign": {"agree": 3, "disagree": 0}, "on_each_pair's_order": {"agree": 3, "disagree": 0}, "mean_difference": 0.041, "mean_absolute_difference_as_percent_of_the_mean_size": 2.8, "mean_absolute_difference_in_changes_between_members_as_percent_of_their_mean_size": 49.1}, "HSE06+D3(BJ) against r²SCAN+rVV10": {"on_each_member's_sign": {"agree": 3, "disagree": 0}, "on_each_pair's_order": {"agree": 3, "disagree": 0}, "mean_difference": 0.249, "mean_absolute_difference_as_percent_of_the_mean_size": 13.1, "mean_absolute_difference_in_changes_between_members_as_percent_of_their_mean_size": 48.7}}}]}